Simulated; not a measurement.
{"formula": "C16H32CoN2O16P4", "space_group": "P-1", "property": "relaxed structure and formation energy", "method": {"name": "r²SCAN+rVV10", "program": "dft", "known_error": "On molecular and organic crystals with hydrogen in our tests, none with a Hubbard U, it put 14 formation energies 0.1 eV per atom below their measured enthalpies, and made volumes 5% too small, on average. Its competing phases and elements may have used any of our builds. Put on one zero, their energies agreed within 0.13 meV per atom in nine of ten, but about one magnetic run in fifty ended in another state."}, "notes": ["The hull is built from a list of measured and predicted phases of these elements, in the same method. Most of those were relaxed by a learned potential and then loosely by DFT, which in a few left the potential's cell as it was.", "In our tests the cohesive energies of 22 transition metals missed by 0.4 eV per atom on average, and a compound carries its elements' errors in proportion.", "The formation energy leaves out zero-point energy, which matters with so much hydrogen, and in our tests those of compounds rich in N–H bonds lay 0.06 to 0.19 eV per atom below their measured enthalpies.", "The cohesive energy is relative to free atoms, and not to free molecules.", "An organic compound can lie far above the hull and still keep, since its bonds change only over high barriers.", "The groups are judged by their atoms' distances, and leave out bonds to metals.", "A label such as H1 counts that element's sites, in the structure's order.", "Our list of phases has no other structure of this formula, so none was compared.", "Without a U, the gap in r²SCAN+rVV10 of a compound with moments on an open d shell can be several times too narrow.", "r²SCAN+rVV10 can choose the wrong magnetic order, or give one to a crystal that really has none."], "caution": "Some of these results are doubtful; see the notes after them.", "values": {"formation_energy_eV_per_atom": -0.807, "energy_above_hull_meV_per_atom": 70, "cohesive_energy_eV_per_atom": 4.64, "band_gap_eV": 1.98, "gap_is_direct": false, "least_direct_gap_eV": 1.99, "density_g_per_cm3": 1.72, "volume_Å3_per_atom": 9.41, "magnetic_order": "ferromagnetic", "kind_of_order_is_decided_in_this_method": false, "net_moment_μB_per_formula_unit": 3.0, "covalent_groups_of_non_metals_per_formula_unit": {"C8H12N": 2, "H2P2O7": 2, "H2O": 2}, "dimensions_of_bonding": 0, "is_polar": false, "nearest_neighbours_Å": {"H–O": 0.97, "N–H": 1.03, "H–C": 1.08, "C–C": 1.39, "P–O": 1.5, "Co–O": 2.04}, "neighbours": {"N": "3 H (1 at 1.03 and 2 at 1.04 Å) and 1 C at 1.46 Å", "H1, H5, H6, H7, H9, H11, H13, H14 and H16": "1 C at 1.08 to 1.10 Å", "H2 and H10": "1 N at 1.03 to 1.04 Å, facing 1 O at 1.77 to 1.88 Å (N–H···O 156 to 157°)", "H3": "1 O at 1.03 Å, facing 1 O at 1.47 Å (O–H···O 178°)", "H4": "1 N at 1.04 Å, facing 1 O at 1.72 Å (N–H···O 172°)", "H8 and H12": "1 O at 0.97 to 0.98 Å, facing 1 O at 1.83 to 1.99 Å (O–H···O 161 to 173°)", "H15": "1 O at 1.02 Å, facing 1 O at 1.51 Å (O–H···O 175°)", "Co": "6 O (2 at 2.04, 2 at 2.07 and 2 at 2.12 Å) [CoO₆ octahedron, angles 85 to 95°]", "C1 and C6": "3 C at 1.39 to 1.50 Å", "C2": "2 C at 1.39 Å and 1 N at 1.46 Å", "C3, C4 and C7": "1 H at 1.08 to 1.09 Å and 2 C at 1.39 to 1.40 Å (C–C–C 118 to 121°)", "C5 and C8": "3 H at 1.09 to 1.10 Å and 1 C at 1.50 Å", "P1 and P2": "4 O at 1.50 to 1.63 Å", "O1 and O3": "1 P at 1.50 Å and 1 Co at 2.04 to 2.07 Å (P–O–Co 131 to 136°)", "O2": "1 H at 1.47 Å (bonded to another atom) and 1 P at 1.50 Å", "O4 and O7": "1 H at 1.02 to 1.03 Å and 1 P at 1.56 to 1.57 Å", "O5": "2 H at 0.97 and 0.98 Å (107° apart) and 1 Co at 2.12 Å", "O6": "2 P at 1.63 Å (126° apart)", "O8": "1 P at 1.50 Å"}, "lowest_mixture_of_other_formulas": [{"formula": "(NH4)2Co(H2P2O7)2·2H2O", "space_group": "P-1", "share_of_atoms": 0.549, "formation_energy_eV_per_atom": -1.466, "structure_is_from": "the Materials Project"}, {"formula": "CH4", "space_group": "I-43m", "share_of_atoms": 0.282, "formation_energy_eV_per_atom": -0.258, "structure_is_from": "the Materials Project"}, {"formula": "C", "share_of_atoms": 0.169}], "energy_above_that_mixture_meV_per_atom": 70}, "structure": {"cell": {"a": 7.378, "b": 7.349, "c": 12.944, "alpha": 89.4, "beta": 100.2, "gamma": 104.65}, "sites": [["N", "2i", 0.1703, 0.2399, 0.7728], ["H", "2i", 0.0372, 0.3475, 0.3198], ["H", "2i", 0.1147, 0.1273, 0.8156], ["H", "2i", 0.0881, 0.5018, 0.1303], ["H", "2i", 0.1623, 0.3612, 0.8112], ["H", "2i", 0.1768, 0.9723, 0.2899], ["H", "2i", 0.2133, 0.8442, 0.6163], ["H", "2i", 0.1838, 0.5349, 0.4039], ["H", "2i", 0.2498, 0.3436, 0.0492], ["H", "2i", 0.2633, 0.3329, 0.3857], ["H", "2i", 0.3119, 0.2395, 0.7778], ["H", "2i", 0.3592, 1.0147, 0.4733], ["H", "2i", 0.3699, 0.2108, 0.0203], ["H", "2i", 0.3745, 0.525, 0.6851], ["H", "2i", 0.3839, 0.5362, 0.5505], ["H", "2i", 0.4356, 0.9474, 0.8074], ["H", "2i", 0.4567, 0.3557, 0.6245], ["Co", "1a", 0, 0, 0], ["C", "2i", 0.0498, 0.2909, 0.4833], ["C", "2i", 0.0652, 0.2194, 0.6652], ["C", "2i", 0.1171, 0.8987, 0.3539], ["C", "2i", 0.135, 0.8258, 0.5362], ["C", "2i", 0.1379, 0.3816, 0.3936], ["C", "2i", 0.1525, 0.3167, 0.5867], ["C", "2i", 0.2178, 0.9202, 0.4561], ["C", "2i", 0.3518, 0.4398, 0.613], ["P", "2i", 0.2234, 0.7575, 0.8824], ["P", "2i", 0.2997, 0.7618, 0.1107], ["O", "2i", 0.1043, 0.8962, 0.8806], ["O", "2i", 0.116, 0.5545, 0.8638], ["O", "2i", 0.1396, 0.8536, 0.1072], ["O", "2i", 0.2306, 0.5444, 0.1249], ["O", "2i", 0.2433, 0.2312, 0.0077], ["O", "2i", 0.3644, 0.7791, 0.9963], ["O", "2i", 0.3697, 0.8068, 0.8068], ["O", "2i", 0.4795, 0.8421, 0.1878]], "relaxed_in": "r²SCAN+rVV10", "before_relaxation": {"source": "a measured one from the Crystallography Open Database", "space_group": "P-1", "cell": {"a": 7.42, "b": 7.502, "c": 13.265, "alpha": 90.14, "beta": 102.73, "gamma": 104.27}, "sites": [["N", "2i", 0.1599, 0.2445, 0.7764], ["H", "2i", 0.0527, 0.3532, 0.3412], ["H", "2i", 0.1008, 0.1549, 0.8105], ["H", "2i", 0.1275, 0.5304, 0.1315], ["H", "2i", 0.1585, 0.3532, 0.8028], ["H", "2i", 0.1798, 0.9472, 0.3072], ["H", "2i", 0.1963, 0.842, 0.6038], ["H", "2i", 0.1973, 0.5028, 0.4222], ["H", "2i", 0.246, 0.326, 0.0502], ["H", "2i", 0.2478, 0.318, 0.3994], ["H", "2i", 0.2802, 0.2389, 0.7824], ["H", "2i", 0.3415, 0.9863, 0.4802], ["H", "2i", 0.3558, 0.214, 0.0288], ["H", "2i", 0.3711, 0.4934, 0.692], ["H", "2i", 0.3747, 0.5209, 0.5753], ["H", "2i", 0.4105, 0.9164, 0.8227], ["H", "2i", 0.4425, 0.3565, 0.6304], ["Co", "1a", 0, 0, 0], ["C", "2i", 0.0548, 0.2865, 0.49], ["C", "2i", 0.0614, 0.2224, 0.667], ["C", "2i", 0.1221, 0.8891, 0.3581], ["C", "2i", 0.1298, 0.8253, 0.5349], ["C", "2i", 0.1464, 0.3729, 0.4056], ["C", "2i", 0.154, 0.312, 0.5942], ["C", "2i", 0.2175, 0.912, 0.4609], ["C", "2i", 0.3535, 0.4314, 0.6258], ["P", "2i", 0.2113, 0.7576, 0.8837], ["P", "2i", 0.3031, 0.7654, 0.1089], ["O", "2i", 0.0972, 0.8959, 0.8833], ["O", "2i", 0.1021, 0.5613, 0.8582], ["O", "2i", 0.145, 0.8566, 0.1062], ["O", "2i", 0.2391, 0.5567, 0.1266], ["O", "2i", 0.2451, 0.2306, 0.0156], ["O", "2i", 0.3527, 0.7717, 0.9965], ["O", "2i", 0.3561, 0.8064, 0.8136], ["O", "2i", 0.4896, 0.8492, 0.1819]]}}, "measured": ["Measured at 296 K: a = 7.420 Å, b = 7.502 Å, c = 13.265 Å, α = 90.14°, β = 102.73° and γ = 104.27° (Acta Crystallographica E, 2006; COD 2209824). The relaxed volume is 4.2% smaller. In the measured cell, the relaxed fractional coordinates put every atom but H within 0.18 Å of its measured place, and every H within 0.37 Å. A measured place of H is often rough, above all where it was found with X-rays, which hardly see H and put it too near the atom that it is bonded to."], "notes_on_the_results": {"notes": ["DFT reaches this structure both by itself and after a learned potential has taken the relaxation's first steps. No distortion of lower symmetry was looked for, except any that an order of spins or orbitals brings, so the crystal may be unstable against one.", "Another state ties with parallel spins, which are shown by convention.", "Through its 6 O, Co shares corners with 4 P. Through its 4 O, each P shares corners with 1 Co and 1 P (P–O–P 126°). That count leaves out N and C.", "The strongest bonds, judged by their lengths, form separate CoH₈P₄O₁₆ and C₈H₁₂N groups, and the shortest contact between those is H–O at 1.47 Å. That joins two of one kind of part, and not parts of different kinds. Between atoms other than H it is O–O at 2.51 Å.", "The formation energy is relative to N₂ molecules, H₂ molecules, ferromagnetic fcc Co (lower in r²SCAN+rVV10 than its usual form), graphite, black P (measured enthalpies usually start from red P or else from white P, which lies higher) and O₂ molecules.", "The magnetic order is undecided, since the lowest states are too close to rank with confidence. The spins lie 7.3 Å or more apart and hardly couple, so they would be paramagnetic at all but the lowest temperatures.", "The band gap is indirect, from Γ to the zone-boundary point k = (−0.5, 0.5, 0.5). Both edges of the gap belong to the minority spin. The least direct gap within one spin lies at the zone-boundary point k = (0, 0.5, −0.5). Here k is in the reciprocal axes of the conventional cell."]}, "run_times": {"relaxation_and_ground_state": ["The learned potential PET-OMat, first guess at the structure, which DFT may not use (71 atoms): 50 s on 4 vCPUs (AMD EPYC).", "r²SCAN+rVV10 single point, 19 runs: from 10 s (71 atoms, 18 k-points, light settings) to 3.1 min (71 atoms, 72 k-points, spin-polarised) on 16 vCPUs (Intel Xeon), summing to 14 min.", "r²SCAN+rVV10 relaxation, 9 runs (spin-polarised): from 53 s (71 atoms, 18 k-points, 2 steps) to 4.5 min (71 atoms, 72 k-points, 2 steps) on 16 vCPUs (Intel Xeon), summing to 22 min.", "r²SCAN+rVV10 single point with band energies, 2 runs (71 atoms, 72 k-points, spin-polarised): 2.3 min (bands at 72 k-points) and 4.7 min (bands at 89 k-points) on 16 vCPUs (Intel Xeon).", "Together these used 12 vCPU-hours."]}}